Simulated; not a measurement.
{"formula": "BaGa2O(BO3)2", "space_group": "R32", "property": "piezoelectric response", "method": {"name": "r²SCAN, from the Berry phases and stresses of strained cells, the Born charges and the vibrations at Γ, at 0 K", "program": "dft", "known_error": "In our tests of r²SCAN on three crystals like wurtzite, d₃₃ was 2 to 20% from the measured one, and a soft crystal's coefficients, or those whose electrons' and atoms' parts largely cancel, can be much further off."}, "notes": ["The remaining notes are on the crystal's structure and ground state.", "The gap in r²SCAN is typically 20 to 30% too narrow, by our tests."], "values": {"largest_longitudinal_e_C_per_m2": null, "largest_longitudinal_d_pC_per_N": null, "largest_shear_d_pC_per_N": null, "size_of_hydrostatic_d_pC_per_N": null, "largest_longitudinal_g_mV_m_per_N": null, "largest_thickness_coupling_k2_percent": null, "largest_shear_thickness_coupling_k2_percent": null, "largest_clamped_film_e31f_C_per_m2": null, "largest_harvesting_figure_GPa": null, "e_C_per_m2": null, "d_pC_per_N": null}, "structure": {"cell": {"a": 5.034, "c": 25.68}, "sites": [["Ba", "3a", 0, 0, 0], ["Ga", "6c", 0, 0, 0.4321], ["B", "6c", 0, 0, 0.263], ["O", "3b", 0, 0, 0.5], ["O", "18f", 0.0357, 0.4297, 0.9327]], "relaxed_in": "r²SCAN", "starting_structure": "a calculated one from the Alexandria database"}, "ground_state": {"method": "r²SCAN", "program": "dft", "energy_above_hull_meV_per_atom": 55, "magnetic_order": "none"}, "notes_on_the_results": {"notes": ["No reliable coefficients were found. A vibration at Γ is imaginary, at 61i cm⁻¹, so in r²SCAN the crystal would distort, unless zero-point motion or heat holds it. The response to a strain is given only at a minimum. That vibration's kinetic energy is 91% O. Moving the atoms along the vibration at 61i cm⁻¹ would lower the space group to C2, or further, depending on how its components are combined.", "The remaining notes are on the crystal's structure and ground state.", "The crystal lies 55 meV per atom above another structure of this formula, a measured one (COD 6000028) in space group Cmcm."]}, "run_times": {"this_property": ["r²SCAN DFPT Γ-point phonons, permittivity and Born charges with their ground state (12 atoms, 49 k-points, further k-points of its own for the field's response): 34 s on 16 vCPUs (Intel Xeon)."]}}